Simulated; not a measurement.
{"formula": "RbHS2O7", "space_group": "P2_1/c", "property": "Bader charges", "method": {"name": "r²SCAN, with Bader's analysis of the density", "program": "our DFT code", "known_error": "In our tests on over 100 crystals, our DFT code's and VASP's mean charges of an element differed by 0.01 e in the median, and by about 0.3 e at most, in perchlorates, where our DFT code's match a calculation with all the electrons."}, "notes": ["Sites are numbered by element in the order of the structure's list, and are given only where an element's atoms differ by 0.05 e or more.", "A Bader charge is not an oxidation state: in a salt it's usually smaller, and in an alloy it also counts how the atoms share the space.", "Our own script averages the atoms' charges, and gives any maximum of the density on a bond between two like atoms of a non-metal or metalloid to those atoms.", "The remaining notes are on the crystal's structure and ground state.", "The gap in r²SCAN is typically 20 to 30% too narrow, by our tests."], "structure": {"cell": {"a": 7.316, "b": 10.857, "c": 8.614, "beta": 106.52}, "sites": [["Rb", "4e", 0.1563, 0.1997, 0.0336], ["H", "4e", 0.393, 0.5522, 0.2067], ["S", "4e", 0.1795, 0.5568, 0.8912], ["S", "4e", 0.4163, 0.5947, 0.679], ["O", "4e", 0.0205, 0.6253, 0.7928], ["O", "4e", 0.1877, 0.0718, 0.3543], ["O", "4e", 0.2258, 0.5878, 0.0619], ["O", "4e", 0.2424, 0.5925, 0.5509], ["O", "4e", 0.3747, 0.6197, 0.8479], ["O", "4e", 0.4377, 0.1815, 0.823], ["O", "4e", 0.4935, 0.0383, 0.1941]], "relaxed_in": "r²SCAN", "starting_structure": "a calculated one from the Materials Project"}, "values": {"mean_charges_e": {"Rb": 0.93, "H": 0.68, "S": 3.96, "O": -1.36}, "charges_of_unlike_sites_e": {"S1": 3.92, "S2": 3.99, "O1": -1.39, "O2": -1.39, "O3": -1.38, "O4": -1.39, "O5": -1.25, "O6": -1.38, "O7": -1.34}, "mean_basin_volumes_Å3": {"Rb": 26.4, "H": 1.3, "S": 3.9, "O": 17.6}}, "ground_state": {"method": "r²SCAN", "program": "our DFT code", "energy_above_hull_meV_per_atom": 0, "magnetic_order": "none"}, "notes_on_the_results": {"notes": ["The basins leave out 3% of the cell, where the density is under 0.001 electrons per bohr³."]}, "run_times": {"this_property": ["Our DFT code, r²SCAN single point with Bader charges (44 atoms, 60 k-points): 28 s on 16 vCPUs (AMD EPYC)."]}}